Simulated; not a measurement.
{"formula": "SrSc4Pt5", "space_group": "P4/mmm", "property": "plasma frequency and Fermi velocity", "method": {"name": "r²SCAN", "program": "The DFT code and BoltzTraP2 26.3.1", "known_error": "In our tests on 28 metals, its plasma frequencies missed the measured ones by 13% in the median and were mostly too high, most of all in the magnets Fe and FeSn, at 1.7 and 2.6 times the measured."}, "notes": ["BoltzTraP2 interpolated the bands from 1834 irreducible k-points. The sums over the Fermi surface are at 300 K, without spin–orbit coupling. The plasma frequency is Drude's, unscreened. All electrons are taken to have one mean free path λ, which isn't calculated. Correlations that make electrons heavier are left out."], "structure": {"cell": {"a": 3.335, "c": 17.026}, "sites": [["Sr", "1a", 0, 0, 0], ["Sc", "2g", 0, 0, 0.2151], ["Sc", "2g", 0, 0, 0.4058], ["Pt", "1d", 0.5, 0.5, 0.5], ["Pt", "2h", 0.5, 0.5, 0.1337], ["Pt", "2h", 0.5, 0.5, 0.3161]], "relaxed_in": "r²SCAN", "starting_structure": "a calculated one from the Alexandria database"}, "values": {"plasma_frequency_eV": 5.3, "rms_fermi_velocity_1e5_m_per_s": 6.39, "resistivity_times_mean_free_path_1e-16_ohm_m2": 12.1, "lowest_plasma_frequency_eV": 2.57, "highest_plasma_frequency_eV": 6.23, "resistivity_times_mean_free_path_along_best_axis_1e-16_ohm_m2": 9.19, "resistivity_times_mean_free_path_along_worst_axis_1e-16_ohm_m2": 34.0}, "ground_state": {"method": "r²SCAN", "program": "dft", "energy_above_hull_meV_per_atom": 13, "magnetic_order": "none"}, "notes_on_the_results": {"notes": ["The plasma frequency is 6.23 eV in the ab plane and 2.57 along c, with a root mean square of 5.30. On their own k-mesh, these sums have 0.50 states per eV and atom at the Fermi level.", "The resistivity times λ is 9.19 × 10⁻¹⁶ Ω m² in the ab plane and 34.0 along c, with a harmonic mean of 12.1."]}, "run_times": {"this_property": ["r²SCAN single point with band energies (10 atoms, 288 k-points, bands at 56 k-points): 24 s on 4 vCPUs (AMD EPYC).", "r²SCAN single point with band energies, 9 runs (10 atoms, 288 k-points): from 12 s (bands at 128 k-points) to 30 s (bands at 917 k-points) on 16 vCPUs (AMD EPYC), summing to 3.3 min.", "BoltzTraP2, band interpolation and Boltzmann transport, 5 runs (10 atoms, 8 bands): from 8 s (128 irreducible k-points) to 34 s (1,834 irreducible k-points) on 4 vCPUs (AMD EPYC), summing to 73 s.", "Together these used 60 vCPU-minutes."]}}